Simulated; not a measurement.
{"formula": "Rb2MnCl4", "space_group": "I4/mmm", "property": "magnetic ordering temperature, exchange couplings and magnons", "method": {"name": "r²SCAN+U+rVV10 (U = 1.7 eV on Mn) fit to collinear orders' energies, with a classical Monte Carlo", "program": "The DFT code and UppASD 6.0.2", "known_error": "On oxides and fluorides with a U it was mostly too low, and came within a quarter of the measured ordering temperature for 7 of 9 in our first test but only 1 of 11 in a second, where it gave 0.1 to 2 times the measured one, and it was far too high for a ferromagnetic iodide."}, "notes": ["The couplings are from the energies of collinear orders, with the relaxed crystal held. 12 runs were made, in cells of up to 28 atoms. The k-meshes have 12 to 36 points.", "The Curie–Weiss temperature is much rougher than an ordering temperature, and can have the wrong sign where couplings compete.", "A coupling's neighbours are the number of such pairs that an atom of its first site has, on average.", "With the same couplings, quantum spins S would have mean-field and Curie–Weiss temperatures (S + 1)/S times as large as these classical ones.", "With a U the couplings and magnons may still be too strong. Classical spins order too low, which can hide that in the temperature.", "The remaining notes are on the crystal's structure and ground state.", "In our tests on five chlorides and bromides, the gap in r²SCAN with a U was up to 1.5 eV too narrow.", "r²SCAN+U+rVV10 can choose the wrong magnetic order, or give one to a crystal that really has none."], "caution": "Some of these results are doubtful; see the notes after them.", "structure": {"cell": {"a": 5.015, "c": 16.096}, "sites": [["Rb", "4e", 0, 0, 0.3582], ["Mn", "2a", 0, 0, 0], ["Cl", "4c", 0, 0.5, 0], ["Cl", "4e", 0, 0, 0.1576]], "relaxed_in": "r²SCAN+U+rVV10 (U = 1.7 eV on Mn)", "starting_structure": "a measured one from the Crystallography Open Database"}, "values": {"neel_temperature_K": 49, "mean_field_temperature_K": 123, "curie_weiss_temperature_K": -135, "model_keeps_the_order": true, "magnon_bandwidth_meV": 13, "fastest_magnon_speed_km_per_s": 6.8, "mean_spins_with_what_they_induce_μB": {"Mn": 5.0}, "chief_couplings": [{"pair": "Mn–Mn", "distance_Å": 5.02, "neighbours": 4, "spins": "opposed", "J_meV": -8.3}, {"pair": "Mn–Mn", "distance_Å": 7.09, "neighbours": 4, "spins": "parallel", "J_meV": -0.37}]}, "measured": ["The measured magnetic order is antiferromagnetic, at low temperature (quoted by Pich and Schwabl, arXiv:cond-mat/9310049, 1993).", "The measured Néel temperature is about 57 K, by neutron diffraction (Gurewitz et al., Physical Review Letters, 1970).", "A real order can be non-collinear, or repeat over a longer distance than any of the few arrangements that are calculated.", "Measured: Néel temperature 55 K."], "ground_state": {"method": "r²SCAN+U+rVV10", "program": "dft", "energy_above_hull_meV_per_atom": 0, "magnetic_order": "antiferromagnetic"}, "notes_on_the_results": {"notes": ["They are fitted to E = −Σ J e·e over pairs of unit vectors, so a positive J favours parallel spins. There are 3 couplings, out to 8.8 Å, which take in those of longer bonds. Of the couplings, 1 is too small to tell from none, and taken as none. The fit misses the energies by 0.07 meV per spin, where those energies span 33 meV per spin.", "All of one atom's couplings add up to: Mn +31.8 meV. In such a sum each counts as positive where it favours this order. In the model, parallel spins lie 33 meV per spin above this order, with the structure held.", "In the model this order is stable against every small turn, so no spiral, canting or other order lies lower.", "In one direction its order has next to no stiffness, since its layers or chains are hardly coupled or since couplings cancel, and a lone layer or chain of such spins never quite orders. So the Monte Carlo's figure is only an estimate: the temperature at which the order spreads across the finite sample that was simulated, or across one of its layers. Whether and where the real crystal orders would depend on its anisotropy and on quantum fluctuations, which are left out.", "The magnons are from linear spin-wave theory without anisotropy. The long waves' speed in the slowest direction couldn't be settled.", "The remaining notes are on the crystal's structure and ground state.", "Only estimates put some other structures of this formula higher, so one may still be lower. They rest on stored DFT results in the DFT code's r²SCAN+U, shifted by a fit to the scale of the DFT code's r²SCAN+U+rVV10. Only the shift depends on structures that a learned potential relaxed."]}, "run_times": {"this_property": ["r²SCAN+U+rVV10 single point, 6 runs (14 atoms, spin-polarised): from 13 s (32 k-points) to 19 s (36 k-points) on 4 vCPUs (AMD EPYC), summing to 90 s.", "r²SCAN+U+rVV10 single point, 6 runs (28 atoms, spin-polarised): from 11 s (12 k-points) to 12 s (24 k-points) on 16 vCPUs (AMD EPYC), summing to 69 s.", "UppASD, classical Heisenberg Monte Carlo temperature scan with the model's ground state and spin waves (2 spins and 8 couplings per cell, supercells of some thousands of spins): 53 s on 16 vCPUs (Intel Xeon).", "Together these used 39 vCPU-minutes."]}}